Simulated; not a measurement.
{"formula": "CaGa4Se7", "space_group": "Pmn2_1", "property": "spin–orbit splittings at the band edges", "method": {"name": "r²SCAN with spin–orbit coupling", "program": "dft", "known_error": "In our tests on 11 semiconductors with no atom heavier than tellurium, r²SCAN's split-off energies were typically 5% under the measured ones (in Carrier and Wei, arXiv:cond-mat/0403409), while its gaps are usually too narrow, and its spin splittings have had only one test against measurement (Sakano et al., arXiv:1205.3005)."}, "notes": ["The bands, and so the gap, were made self-consistent with spin–orbit coupling, with no atom moved.", "Coordinates of k are in the reciprocal axes of the conventional cell.", "The remaining notes are on the crystal's structure and ground state.", "The gap in r²SCAN+rVV10 is typically 20 to 30% too narrow, by our tests."], "values": {"r²SCAN_gap_without_the_coupling_eV": 2.4, "r²SCAN_gap_with_the_coupling_eV": 2.34, "valence_top_at": "near k = (0.33, 0, 0)", "conduction_bottom_at": "Γ", "valence_spin_splitting_meV": 4, "conduction_spin_splitting_meV": 0, "conduction_spin_splitting_coefficient_α_eV_Å": "under 0.05"}, "structure": {"cell": {"a": 15.539, "b": 6.484, "c": 6.319}, "sites": [["Ca", "2a", 0, 0.0787, 0], ["Ga", "4b", 0.1215, 0.6498, 0.2238], ["Ga", "4b", 0.2491, 0.8351, 0.7344], ["Se", "2a", 0, 0.8246, 0.3753], ["Se", "4b", 0.1125, 0.7144, 0.8504], ["Se", "4b", 0.1141, 0.2976, 0.3317], ["Se", "4b", 0.2441, 0.1964, 0.8458]], "relaxed_in": "r²SCAN+rVV10", "starting_structure": "a calculated one from the Alexandria database"}, "ground_state": {"method": "r²SCAN+rVV10", "program": "dft", "energy_above_hull_meV_per_atom": 56, "magnetic_order": "none"}, "notes_on_the_results": {"notes": ["Without the coupling, neither edge is a threefold level that lies clear of the other bands, so no split-off energy is given.", "Spins at the valence edge: the band's two branches lie 3.6 meV apart. The edge lies 0.067 Å⁻¹ from the zone-boundary point k = (0.5, 0, 0), where time reversal makes them meet, and 8.9 meV higher than the band there. That is more than the splitting, so the edge has been moved by something else, and no linear coefficient describes it.", "Spins at the conduction edge: the band's two branches lie within 1 meV of each other. Near Γ they have no splitting that is linear in k, or one with a coefficient under 0.05 eV Å. The fit gives about 0.037, which is too small to be resolved here."]}, "run_times": {"this_property": ["r²SCAN single point (24 atoms, 18 k-points): 47 s on 4 vCPUs (Intel Xeon).", "r²SCAN single point (24 atoms, 60 k-points): 10 s on 16 vCPUs (AMD EPYC).", "r²SCAN single point with band energies, 2 runs (24 atoms, 18 k-points): 10 s (bands at 12 k-points) and 14 s (bands at 36 k-points) on 16 vCPUs (AMD EPYC).", "r²SCAN+SOC single point with band energies (24 atoms, 18 k-points, with a search for the band edges over many further k-points): 7.3 min on 16 vCPUs (Intel Xeon).", "Together these used 2.2 vCPU-hours."]}}